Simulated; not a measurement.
{"formula": "Cu3Au", "space_group": "Pm-3m", "property": "the elastic constants, and the bulk, shear and Young's moduli", "method": {"name": "small strains, starting from the crystal as relaxed in PBE+D3", "program": "our DFT code", "run_in": "PBE+D3", "as_run": ["Our DFT code strained the relaxed crystal, in PBE+D3."], "in_general": "The cell is strained slightly along each independent direction, its atoms are relaxed, and the elastic constants are read from the stresses, in the ground state's own method and magnetic order. The moduli are Hill's means for a dense polycrystal at 0 K. They say how a perfect crystal gives at first, and nothing of when it yields or breaks. Our DFT code, VASP or ABINIT gives the forces and stresses, and our own scripts fit the constants to them. Outside our DFT code they also relax the atoms, and they correct VASP's stress for its cutoff.", "caveats": ["It also exists as a random alloy. This is the ordered form, which has the same cubic axes."]}, "notes": ["Our DFT code strained the relaxed crystal, in PBE+D3."], "structure": {"cell": {"a": 3.719}, "sites": [["Cu", "3c", 0, 0.5, 0.5], ["Au", "1a", 0, 0, 0]], "relaxed_in": "PBE+D3", "starting_structure": "a measured one from the Crystallography Open Database"}, "values": {"bulk_modulus_in_GPa": 167, "shear_modulus_in_GPa": 58, "Young's_modulus_in_GPa": 155}, "notes_on_the_results": {"notes": ["Elastic constants in GPa (atoms relaxed under strains of about 2%): C₁₁ = 211, C₁₂ = 145, C₄₄ = 83.2.", "A polycrystal, by Hill's mean: bulk modulus 167 GPa, shear modulus 57.5 GPa, Young's modulus 155 GPa, Poisson's ratio 0.35."]}, "run_times": {"this_calculation": ["Our DFT code, PBE+D3 relaxation in a fixed cell for the elastic constants, 2 runs (4 atoms, 20×20×20 k-mesh, 1 step): 10 to 17 s each on 16 vCPUs."]}}